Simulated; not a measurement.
{"formula": "Ca2CoC", "space_group": "I-42d", "property": "relaxed structure and formation energy", "method": {"name": "r²SCAN", "program": "dft", "known_error": "On magnetic metals in our tests, it missed measured formation enthalpies by 0.08 eV per atom and volumes by 2% on average. Its competing phases and elements may have used any of our builds. Put on one zero, their energies agreed within 0.13 meV per atom in nine of ten, but about one magnetic run in fifty ended in another state."}, "notes": ["A learned potential took the relaxation's first steps, and DFT finished it. No distortion of lower symmetry was looked for, except any that an order of spins or orbitals brings, so the crystal may be unstable against one.", "The hull is built from a list of measured and predicted phases of these elements, in the same method. Most of those were relaxed by a learned potential and then loosely by DFT, which in a few left the potential's cell as it was.", "In our tests the cohesive energies of 22 transition metals missed by 0.4 eV per atom on average, and a compound carries its elements' errors in proportion.", "Our list of phases has no other structure of this formula, so none was compared.", "r²SCAN puts the magnetic metals Cr, Fe and Co too low in energy beside many of their compounds, so one that has been made can seem unstable, most of all where that element is among its competing phases. In our tests, the formation energies of CoSb, Co₂P, Zr₂Co, HfCo₂, FeGe, FeSi and Cr₃Si lay about 0.1 to 0.2 eV per atom above measured ones, but those of Pt's alloys with Cr or Fe (CrPt₃, FePt, FePt₃ and Fe₃Pt) lay about as far below.", "r²SCAN can give a metal moments that are too large, or that the real one lacks, and can choose the wrong order."], "caution": "Some of these results are doubtful; see the notes after them.", "structure": {"cell": {"a": 9.94, "c": 3.616}, "sites": [["Ca", "8d", 0.4521, 0.25, 0.125], ["Co", "4a", 0, 0, 0], ["C", "4b", 0, 0, 0.5]], "relaxed_in": "r²SCAN", "before_relaxation": {"source": "a calculated one from the Alexandria database", "space_group": "I-42d", "cell": {"a": 9.905, "c": 3.621}, "sites": [["Ca", "8d", 0.4484, 0.25, 0.125], ["Co", "4a", 0, 0, 0], ["C", "4b", 0, 0, 0.5]]}}, "values": {"formation_energy_eV_per_atom": -0.033, "energy_above_hull_meV_per_atom": 84, "cohesive_energy_eV_per_atom": 4.16, "band_gap_eV": 0.0, "states_at_fermi_level_per_eV_per_atom": 0.12, "unenhanced_sommerfeld_coefficient_mJ_per_K2_per_mol_of_atoms": 0.29, "density_g_per_cm3": 2.81, "volume_Å3_per_atom": 22.33, "magnetic_order": "antiferromagnetic", "kind_of_order_is_decided_in_this_method": true, "net_moment_μB_per_formula_unit": 0.0, "dimensions_of_bonding": 3, "is_polar": false, "nearest_neighbours_Å": {"Co–C": 1.81, "Ca–C": 2.57}, "neighbours": {"Ca": "2 C at 2.57 Å (159° apart) and 2 Co at 2.87 Å", "Co": "2 C at 1.81 Å (180° apart) and 4 Ca at 2.87 Å", "C": "2 Co at 1.81 Å (180° apart) and 4 Ca at 2.57 Å [CCo₂Ca₄ octahedron, angles 80 to 100°]"}, "shortest_distances_of_other_pairs_Å": {"Ca–Ca": 3.62, "Co–Co": 3.62}, "lowest_mixture_of_other_formulas": [{"formula": "Ca2C3", "space_group": "C2/m", "share_of_atoms": 0.417, "formation_energy_eV_per_atom": -0.28, "structure_is_from": "our own calculations"}, {"formula": "Ca", "share_of_atoms": 0.333}, {"formula": "Co", "share_of_atoms": 0.25}], "energy_above_that_mixture_meV_per_atom": 84}, "notes_on_the_results": {"notes": ["The states at the Fermi level are averaged over about 0.1 eV. Its bands overlap so little that this average may be what gives it most of them, so they and the Sommerfeld coefficient are only rough.", "The formation energy is relative to fcc Ca, ferromagnetic fcc Co (lower in r²SCAN than its usual form) and graphite.", "In its magnetic order, a distortion strains the crystal by up to 0.8% and shifts atoms by up to 0.04 Å, which is averaged out in the structure that is given.", "It has no gap, as the valence and conduction bands overlap, by at least 0.10 eV."]}, "run_times": {"relaxation_and_ground_state": ["The learned potential PET-OMat, first guess at the structure, which DFT may not use (8 atoms): 8 s on 4 vCPUs (AMD EPYC).", "r²SCAN single point, 6 runs (8 atoms): from 13 s (81 k-points, spin-polarised) to 58 s (375 k-points, spin-polarised, light settings) on 4 vCPUs (AMD EPYC), summing to 2.8 min.", "r²SCAN single point, 9 runs (spin-polarised): from 15 s (8 atoms, 648 k-points) to 40 s (16 atoms, 288 k-points) on 16 vCPUs, summing to 3.6 min.", "r²SCAN relaxation, 3 runs (spin-polarised): from 18 s (8 atoms, 320 k-points, 6 steps) to 37 s (16 atoms, 120 k-points, 5 steps) on 16 vCPUs, summing to 73 s.", "r²SCAN single point with band energies, 3 runs (16 atoms, 288 k-points, spin-polarised): from 65 s (bands at 26 k-points) to 1.9 min (bands at 205 k-points) on 16 vCPUs (AMD EPYC), summing to 4.2 min.", "Together these used 2.6 vCPU-hours."]}}